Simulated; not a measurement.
{"formula": "C14H18N2S6", "space_group": "P-1", "property": "Bader charges", "method": {"name": "r²SCAN+rVV10, with Bader's analysis of the density", "program": "our DFT code", "known_error": "In our tests on over 100 crystals, our DFT code's and VASP's mean charges of an element differed by 0.01 e in the median, and by about 0.3 e at most, in perchlorates, where our DFT code's match a calculation with all the electrons."}, "notes": ["Sites are numbered by element in the order of the structure's list, and are given only where an element's atoms differ by 0.05 e or more.", "A Bader charge is not an oxidation state: in a salt it's usually smaller, and in an alloy it also counts how the atoms share the space.", "Our own script averages the atoms' charges, and gives any maximum of the density on a bond between two like atoms of a non-metal or metalloid to those atoms."], "caution": "The crystal's structure or ground state is in some doubt; see the notes after the results.", "structure": {"cell": {"a": 4.355, "b": 7.037, "c": 13.911, "alpha": 91.22, "beta": 94.84, "gamma": 96.58}, "sites": [["C", "2i", -0.0089, 0.46, 0.2546], ["C", "2i", 0.001, 0.2881, 0.4125], ["C", "2i", 0.1906, 0.3768, 0.3344], ["C", "2i", 0.2071, 0.2189, 0.4952], ["C", "2i", 0.2461, 0.4265, 0.1026], ["C", "2i", 0.3308, 0.7204, 0.1867], ["C", "2i", 0.4511, 0.5356, 0.0419], ["H", "2i", 0.0742, 0.169, 0.5548], ["H", "2i", 0.1216, 0.422, 0.7176], ["H", "2i", 0.1385, 0.6062, 0.5601], ["H", "2i", 0.1633, 0.8311, 0.619], ["H", "2i", 0.182, 0.6501, 0.7804], ["H", "2i", 0.3178, 0.2693, 0.3026], ["H", "2i", 0.3295, 0.1018, 0.4712], ["H", "2i", 0.3622, 0.4918, 0.366], ["H", "2i", 0.3837, 0.3338, 0.5237], ["N", "2i", 0.1823, 0.5378, 0.1798], ["S", "2i", 0.1089, 0.199, 0.0843], ["S", "2i", 0.3147, 0.8811, 0.2726], ["S", "2i", 0.4467, 0.232, 0.9116]], "relaxed_in": "r²SCAN+rVV10", "starting_structure": "a measured one from the Crystallography Open Database"}, "values": {"mean_charges_e": {"C": 0.03, "H": 0.02, "N": -1.28, "S": 0.29}, "charges_of_unlike_sites_e": {"C1": 0.31, "C2": 0.03, "C3": 0.02, "C4": -0.01, "C5": 0.08, "C6": -0.06, "C7": -0.14, "H1": 0.02, "H2": 0.06, "H3": -0.01, "H4": 0.01, "H5": 0.07, "H6": 0.02, "H7": 0.0, "H8": 0.0, "H9": -0.01, "S1": 0.25, "S2": 0.24, "S3": 0.39}, "mean_basin_volumes_Å3": {"C": 8.8, "H": 6.4, "N": 10.3, "S": 27.2}}, "ground_state": {"method": "r²SCAN+rVV10", "program": "our DFT code", "energy_above_hull_meV_per_atom": 147, "magnetic_order": "none"}, "notes_on_the_results": {"notes": ["The remaining notes are on the crystal's structure and ground state.", "In our tests on crystals of molecules, so narrow a gap in r²SCAN+rVV10 was typically 25 to 40% narrower than HSE06's, which may itself be too narrow."]}, "run_times": {"this_property": ["Our DFT code, r²SCAN+rVV10 single point with Bader charges (40 atoms, 96 k-points): 25 s on 16 vCPUs (AMD EPYC)."]}}